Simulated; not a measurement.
{"formula": "V3Sn", "space_group": "Pm-3n", "property": "relaxed structure and ground state", "method": {"name": "PBEsol", "program": "dft", "in_general": "The crystal is relaxed with density functional theory in a plane-wave PAW code, using PBEsol, a GGA functional, with spin. DFT starts from a learned potential's guess (PET-MAD or PET-OMat) where that lies near the starting structure, and from the starting structure too where the guess goes far. A few collinear magnetic orders are tried wherever a moment survives, and the relaxation keeps the starting symmetry unless such an order lowers it. All this is at 0 K, for perfectly ordered crystals, without zero-point energy, spin–orbit coupling, a Hubbard U or long-range dispersion forces."}, "structure": {"cell": {"a": 4.899}, "sites": [["V", "6c", 0.25, 0, 0.5], ["Sn", "2a", 0, 0, 0]], "relaxed_in": "PBEsol", "starting_structure": "a measured one from the Crystallography Open Database", "before_relaxation": {"space_group": "Pm-3n", "cell": {"a": 4.97}, "sites": [["V", "6c", 0.25, 0, 0.5], ["Sn", "2a", 0, 0, 0]]}}, "values": {"volume_Å3_per_atom": 14.7, "density_g_per_cm3": 7.67, "formation_energy_eV_per_atom": -0.104, "band_gap_eV": 0.0, "magnetic_order": "none"}, "measured": ["Measured at an unlisted temperature: a = 4.970 Å (Kanematsu, Transactions of the Japan Institute of Metals, 1986; COD 1540204). The relaxed volume is 4.2% smaller."], "notes_on_the_results": {"notes": ["Relaxed V₃Sn: space group Pm-3n, 8 atoms in the primitive cell, 14.70 Å³ per atom, 7.67 g/cm³", "Neighbours: V has 10 V (2 at 2.45 and 8 at 3.00 Å) and 4 Sn at 2.74 Å. Sn has 12 V at 2.74 Å [icosahedron].", "Formation energy: −0.104 eV per atom, from bcc V (space group Im-3m) and white Sn (space group I4_1/amd; PBEsol puts this form 26 meV per atom lower than grey Sn).", "Magnetism: no moments. No lower state came from starting with parallel or opposed spins.", "Band gap (PBEsol): none, so it is a metal. The density of states at the Fermi level, averaged over about 0.1 eV, is 1.73 per eV per atom."]}, "run_times": {"this_calculation": ["PBEsol single point, 11 runs: from 5 s (8 atoms, 7×7×7 k-mesh, light settings) to 16 s (16 atoms, 5×5×5 k-mesh, spin-polarised, light settings) on 4 vCPUs (AMD EPYC), summing to 95 s.", "PBEsol single point, 2 runs (16 atoms, 250 k-points, spin-polarised, light settings): 5 to 6 s each on 16 vCPUs (AMD EPYC).", "PBEsol relaxation (8 atoms, 500 k-points, 5 steps): 8 s on 4 vCPUs (AMD EPYC).", "PBEsol single point with band energies (8 atoms, 500 k-points, bands at 85 k-points): 14 s on 4 vCPUs (AMD EPYC).", "Together these used 11 vCPU-minutes."]}}